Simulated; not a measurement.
{"formula": "Ca8Mg2Ni", "space_group": "C2/m", "property": "magnetic ground state among collinear orders", "method": {"name": "r²SCAN", "program": "dft", "known_error": "On metals of V to Ni other than oxides and halides in our tests, it told rightly whether a magnet has a net moment or is an antiferromagnet in 82 of 96, made strong magnets' net moments 14% too large on average, and gave moments to 13 of 22 that have no magnetic order. Its competing phases and elements may have used any of our builds. Put on one zero, their energies agreed within 0.13 meV per atom in nine of ten, but about one magnetic run in fifty ended in another state."}, "notes": ["The moments are spins alone, and a site's is that within a sphere whose radius is about 0.4 of its atom's shortest bond.", "The polarisation is averaged over about 0.1 eV, and is negative since it favours the spin of the negative moments.", "Moments that are too large can reverse the polarisation's sign, as they do in iron.", "In our tests r²SCAN made most magnetic metals' net moments too large, a few by over half. A weak moment can be several times too large, and even a large one may not be real."], "caution": "Some of these results are doubtful; see the notes after them.", "structure": {"cell": {"a": 19.047, "b": 5.814, "c": 7.21, "beta": 110.61}, "sites": [["Ca", "4i", 0.0918, 0, 0.4034], ["Ca", "4i", 0.1367, 0, 0.9436], ["Ca", "4i", 0.2943, 0, 0.7258], ["Ca", "4i", 0.4867, 0, 0.2178], ["Mg", "4i", 0.3188, 0, 0.282], ["Ni", "2a", 0, 0, 0]], "relaxed_in": "r²SCAN", "starting_structure": "a calculated one from the Alexandria database"}, "values": {"magnetic_order": "ferrimagnetic", "kind_of_order_is_decided_in_this_method": false, "net_moment_μB_per_formula_unit": 0.01, "magnetisation_T": 0.0, "site_moments_μB": {"Ni": -0.11}, "spin_polarisation_at_fermi_level_percent": -6, "list_of_orders": [{"order": "parallel spins", "energy_meV_per_magnetic_atom": 0}, {"order": "no moments", "energy_meV_per_magnetic_atom": 1.3}]}, "ground_state": {"method": "r²SCAN", "program": "dft", "energy_above_hull_meV_per_atom": 69}, "notes_on_the_results": {"notes": ["By their coarse meshes of k-points, the list's energies can be several meV off.", "The magnetic order is undecided, since the lowest states are too close to rank with confidence. The values are for one of them. The sites' moments are largely cancelled by an opposed spin that is spread over the other atoms and between them. DFT often gives a metal weak moments that the real one lacks, so this one's may not be real.", "This is the lowest state found from two collinear starts. The list's distances and energies, per Ni, are from rougher runs with fewer k-points, on the structure relaxed from parallel spins. With the full k-points, and relaxed only where that promised a gain, the best other state whose large spins aren't parallel lies 1.9 meV per Ni higher."]}}